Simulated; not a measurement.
{"material": "amorphous Al₅₂La₄₈ oxynitride with 41% N", "family": "amorphous high-κ oxides", "design": {"base": "Al", "second": "La", "second_percent": 48, "third": null, "third_percent": 0, "fourth": null, "fourth_percent": 0, "nitrogen": 41}, "nominal_atomic_percent": {"Al": 23.16, "La": 21.38, "N": 22.74, "O": 32.72}, "method": "One cell of this glass, which learned potentials quenched from the melt and DFT then relaxed. One cell's values scatter about the glass's. Springs kept the hot anions from pairing. So fast a quench leaves more disorder than a real glass has, and the composition may really crystallise or unmix. VASP then calculated the cells in r²SCAN+rVV10 at one k-point, without spin. A cell counts as relaxed if no force is over 0.15 eV/Å. A learned potential proposes how the ions follow a strain or a field, and directions in which it slides are pinned. That can leave one cell's modulus a fifth too high. The moduli are Voigt's averages, an upper bound. Neighbours are counted within 1.32 times the cation's usual distance to its three nearest anions, and their means are over the cations. The mean bond length averages each kind of bond's median. The formation energy is from the elements' crystals and molecules, whose runs had their own cutoff and k-meshes, with no correction. The electrons' responses are plain r²SCAN's. The spectrum is of independent electrons on a finer mesh, with the empty bands raised by HSE06's shift. Tauc's line is fitted where α is 30,000 to 200,000 per cm, and no gap is given where it ends well below the cells' lowest transitions. The index is at 633 nm, from ε∞ in a finite field, with that spectrum's dispersion.", "check_against_measurements": {"summary": "Against measurements on dense films and bulk glasses of oxides and oxynitrides, this method's mean error, and its root-mean-square error in a change, were: density 1% low and 5% (45 cases); Young's modulus 18% low and 21% (29 cases); index 1% high and 3% (34 cases); dielectric constant κ 3% low and 37% (76 cases); Tauc gap 13% low and 23% (31 cases, and 1 with no value). Over amorphous materials of all sorts, they were 1% high and 2% for 50 bond lengths, and 1% high and 13% for 53 coordination numbers. No formation energy or thermal conductivity was compared.", "properties": {"density": {"bar": "met", "least_change_taken_as_resolved": "12%"}, "Young's modulus": {"bar": "missed, with an error in a change of 21% (23% among films), against a bar of 11% and 64% for predicting no change", "least_change_taken_as_resolved": "26%"}, "refractive index": {"bar": "missed, with an error in a change of 4.1% among films, against a bar of 3.5% and 19% for predicting no change", "least_change_taken_as_resolved": "7%"}, "dielectric constant κ": {"bar": "missed, with an error in a change of 37% (45% among films), against a bar of 15% and 90% for predicting no change", "least_change_taken_as_resolved": "57%"}, "Tauc gap": {"bar": "missed, with an error in a change of 23%, against a bar of 9% and 39% for predicting no change", "least_change_taken_as_resolved": "26%"}, "mean bond length": {"bar": "missed, with an error in a change of 2.7% among films, against a bar of 2% and 22% for predicting no change", "least_change_taken_as_resolved": "4%"}, "mean coordination number": {"bar": "missed, with an error in a change of 13% (15% among films), against a bar of 10% and 69% for predicting no change", "least_change_taken_as_resolved": "17%"}}}, "known_limit": "In the comparison with measurements, five of nine films with much La or Zr had a calculated κ of 1.6 to 1.8 times the measured one, though two of LaLuO₃ had a third too little. So a rise in κ that comes from adding either may not be real.", "atoms_in_the_cell": {"Al": 24, "La": 21, "N": 23, "O": 33}, "density_g_per_cm3": 4.845, "youngs_modulus_gpa": 94.021, "mean_coordination": 5.111, "mean_bond_length_angstrom": 2.23, "formation_energy_ev_per_atom": -2.569, "static_dielectric_constant": 20.044, "refractive_index": 2.113, "tauc_gap_ev": 3.687, "bulk_modulus_gpa": 90.269, "shear_modulus_gpa": 35.442, "electronic_dielectric_constant": 4.264, "hse06_gap_between_levels_at_gamma_ev": 3.371, "failures": [], "structure_from_the_learned_potential": {"cubic_cell_side_angstrom": 11.499, "positions_angstrom": {"Al": [[10.977, 1.317, 9.741], [9.652, 0.867, 7.702], [4.56, 10.52, 7.133], [3.495, 3.714, 10.927], [6.429, 2.321, 11.383], [11.243, 7.707, 11.377], [9.732, 10.257, 5.679], [2.448, 4.364, 5.481], [6.986, 11.0, 6.607], [2.644, 6.554, 10.904], [10.917, 9.747, 9.81], [5.436, 2.38, 2.27], [0.899, 5.055, 0.515], [2.908, 1.035, 9.252], [2.951, 6.144, 2.881], [6.855, 2.1, 8.201], [9.1, 6.697, 1.449], [8.224, 7.531, 10.213], [10.532, 7.936, 5.377], [1.977, 9.689, 10.467], [0.361, 2.657, 0.916], [5.482, 4.894, 4.169], [7.217, 8.997, 1.223], [7.994, 6.495, 3.762]], "La": [[0.872, 3.498, 8.084], [0.007, 1.462, 4.45], [0.823, 8.898, 2.64], [2.879, 0.877, 1.274], [7.212, 11.363, 3.192], [7.275, 7.702, 6.63], [8.804, 4.454, 6.16], [3.038, 7.244, 5.851], [11.115, 5.389, 3.495], [4.848, 4.552, 7.844], [10.315, 11.275, 1.034], [4.174, 8.476, 1.379], [7.576, 10.795, 9.787], [3.785, 10.311, 4.088], [8.826, 3.079, 2.165], [5.086, 8.004, 9.28], [11.498, 7.191, 8.241], [1.431, 10.676, 6.995], [9.133, 4.296, 9.745], [3.999, 1.772, 5.591], [6.204, 5.51, 0.817]], "N": [[6.76, 8.483, 10.991], [0.378, 9.572, 0.096], [4.155, 5.446, 10.572], [9.935, 8.182, 10.054], [6.184, 9.827, 7.869], [7.855, 0.717, 7.594], [2.868, 7.905, 3.423], [0.968, 9.348, 8.903], [10.592, 0.222, 6.271], [1.871, 3.395, 0.209], [6.828, 5.821, 5.014], [9.466, 6.568, 4.921], [3.433, 0.338, 7.684], [9.965, 11.288, 9.54], [4.235, 4.222, 5.342], [10.232, 2.457, 8.504], [4.493, 1.145, 3.111], [7.67, 7.59, 2.266], [3.449, 9.382, 6.258], [11.021, 4.172, 1.464], [3.187, 8.307, 10.753], [10.841, 7.212, 1.627], [0.79, 6.245, 10.541]], "O": [[5.02, 6.809, 7.321], [3.496, 2.751, 9.428], [10.347, 5.146, 7.832], [1.557, 2.874, 5.805], [2.871, 11.317, 10.603], [1.94, 0.041, 4.686], [5.509, 11.309, 5.663], [7.448, 3.796, 8.271], [5.863, 9.791, 2.195], [9.747, 8.779, 6.75], [4.671, 5.776, 2.73], [9.992, 3.481, 4.421], [1.135, 1.316, 9.118], [10.637, 9.428, 4.339], [6.841, 1.551, 1.427], [1.948, 5.222, 4.02], [8.669, 5.308, 2.538], [8.476, 6.169, 11.357], [7.561, 6.859, 8.716], [7.478, 3.699, 11.494], [2.249, 6.135, 1.249], [0.662, 1.264, 1.999], [10.626, 1.858, 11.387], [6.287, 3.725, 2.984], [7.989, 10.298, 5.32], [4.817, 2.884, 0.543], [8.212, 10.457, 1.049], [0.655, 7.561, 5.898], [2.736, 10.19, 1.884], [9.366, 0.87, 2.964], [2.209, 5.204, 7.069], [6.54, 1.486, 9.896], [5.496, 2.454, 7.192]]}}, "structure_relaxed_by_dft": {"cubic_cell_side_angstrom": 11.48, "positions_angstrom": {"Al": [[10.954, 1.312, 9.785], [9.666, 0.887, 7.737], [4.558, 10.502, 7.119], [3.498, 3.705, 10.899], [6.424, 2.314, 11.362], [11.228, 7.691, 11.348], [9.715, 10.307, 5.666], [2.391, 4.358, 5.51], [6.984, 10.995, 6.598], [2.635, 6.528, 10.888], [10.923, 9.725, 9.782], [5.437, 2.384, 2.273], [0.89, 5.015, 0.495], [2.91, 1.028, 9.221], [2.911, 6.07, 2.873], [6.853, 2.087, 8.189], [9.066, 6.705, 1.443], [8.219, 7.521, 10.185], [10.485, 7.987, 5.337], [1.994, 9.661, 10.454], [0.377, 2.632, 0.93], [5.452, 4.862, 4.177], [7.188, 8.985, 1.211], [7.935, 6.491, 3.749]], "La": [[0.886, 3.5, 8.155], [11.476, 1.476, 4.44], [0.848, 8.893, 2.651], [2.904, 0.856, 1.252], [7.175, 11.37, 3.197], [7.296, 7.704, 6.602], [8.768, 4.451, 6.142], [3.054, 7.219, 5.818], [11.074, 5.438, 3.494], [4.899, 4.552, 7.8], [10.313, 11.199, 1.093], [4.188, 8.395, 1.402], [7.593, 10.759, 9.774], [3.78, 10.305, 4.082], [8.853, 3.079, 2.135], [5.065, 8.006, 9.262], [0.035, 7.17, 8.173], [1.414, 10.655, 6.967], [9.101, 4.345, 9.715], [3.977, 1.775, 5.579], [6.2, 5.504, 0.822]], "N": [[6.756, 8.475, 10.953], [0.394, 9.557, 0.07], [4.158, 5.443, 10.576], [9.924, 8.176, 10.024], [6.186, 9.819, 7.853], [7.872, 0.735, 7.564], [2.849, 7.842, 3.404], [1.002, 9.3, 8.879], [10.597, 0.28, 6.277], [1.855, 3.377, 0.167], [6.776, 5.823, 5.009], [9.386, 6.631, 4.914], [3.414, 0.337, 7.639], [9.968, 11.265, 9.502], [4.191, 4.237, 5.376], [10.211, 2.478, 8.575], [4.502, 1.134, 3.118], [7.572, 7.532, 2.222], [3.45, 9.357, 6.244], [11.011, 4.155, 1.468], [3.19, 8.273, 10.77], [10.796, 7.252, 1.629], [0.78, 6.221, 10.518]], "O": [[5.004, 6.808, 7.308], [3.488, 2.747, 9.393], [10.315, 5.16, 7.791], [1.545, 2.85, 5.868], [2.927, 11.28, 10.562], [1.914, 0.018, 4.657], [5.509, 11.288, 5.649], [7.426, 3.788, 8.245], [5.848, 9.781, 2.18], [9.768, 8.83, 6.737], [4.633, 5.7, 2.727], [9.995, 3.507, 4.423], [1.13, 1.287, 9.153], [10.598, 9.485, 4.31], [6.836, 1.553, 1.425], [1.91, 5.149, 4.008], [8.675, 5.318, 2.551], [8.473, 6.165, 11.333], [7.568, 6.824, 8.693], [7.461, 3.705, 11.465], [2.22, 6.078, 1.242], [0.702, 1.25, 2.017], [10.597, 1.806, 11.444], [6.297, 3.699, 3.023], [7.975, 10.289, 5.307], [4.809, 2.87, 0.541], [8.199, 10.427, 1.053], [0.636, 7.557, 5.782], [2.774, 10.155, 1.863], [9.348, 0.873, 2.988], [2.118, 5.243, 7.067], [6.535, 1.473, 9.877], [5.514, 2.427, 7.147]]}}, "run_times": ["melt and quench on the learned potential PET-MAD-S 1.6 (with VASP's single points, to correct its pressure), 6 runs (99 to 101 atoms): 7,029 to 7,885 s each on 4 vCPUs (AMD EPYC).", "r²SCAN+rVV10 relaxation in VASP, 6 runs (99 to 101 atoms): 502 to 3,657 s each on 16 vCPUs (AMD EPYC).", "r²SCAN response to a field in VASP, 4 runs (101 atoms): 2,677 to 4,606 s each on 16 vCPUs (AMD EPYC).", "r²SCAN+rVV10 force constants in VASP, 4 runs (101 atoms): 706 to 1,269 s each on 16 vCPUs (AMD EPYC).", "r²SCAN+rVV10 elastic constants in VASP, 6 runs (99 to 101 atoms): 1,269 to 2,046 s each on 16 vCPUs (AMD EPYC, Intel Xeon).", "HSE06 levels in VASP, 4 runs (101 atoms): 412 to 685 s each on 16 vCPUs (AMD EPYC).", "r²SCAN optical spectrum in VASP, 4 runs (101 atoms): 1,125 to 1,228 s each on 16 vCPUs (AMD EPYC)."]}